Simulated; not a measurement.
{"formula": "CuP3O8", "space_group": "C2/m", "property": "orbital make-up of the electronic states", "method": {"name": "r²SCAN, with Löwdin's projections of the states", "program": "our DFT code", "known_error": "In our tests on 61 crystals, our DFT code and VASP agreed within 0.05 eV on a centre and 1 point on a share nine times in ten, but another choice of orbitals often changes a share by 10 to 60% of itself, and typically moves a centre by 0.1 eV, or by 0.3 for an early metal's d and 0.7 for a metal's p."}, "notes": ["Our DFT code projects the states on free atoms' orbitals, made orthogonal by Löwdin's method, and our own script averages over energy, so counts and shares are approximate.", "A shell's centre is the mean energy of the middle 80% of its filled states, over all its element's atoms, and its marks are the means around their 10% and 90% points. Its count includes its share of the bonds, so a formally empty shell has one too.", "Energies are from the valence-band top, and states are counted down to −12 eV. A shell may have gaps between its marks, so its centre is a mean and needn't be a level. Weight in a distant band can pull a mark far out, and the centre too.", "The shares of the highest filled and the lowest empty state are means over any states that are degenerate with them. Those within 0.3 eV can differ, since a flatter band nearby can outweigh that state.", "The remaining notes are on the crystal's structure and ground state.", "r²SCAN binds monovalent Cu in oxides too weakly against divalent Cu and the metal, by about 0.1 eV for each Cu atom in our test against measurement. So it makes Cu₂O unstable against CuO and Cu, though the real one is stable.", "r²SCAN puts Cu's and Ag's filled d levels too high, so such a compound's gap is typically 0.8 to 1.5 eV too narrow, and can close."], "caution": "Some of these results are doubtful; see the notes after them.", "structure": {"cell": {"a": 7.655, "b": 4.846, "c": 8.036, "beta": 100.86}, "sites": [["Cu", "2a", 0, 0, 0], ["P", "2c", 0, 0, 0.5], ["P", "4i", 0.3156, 0, 0.3164], ["O", "4i", 0.2056, 0, 0.4593], ["O", "4i", 0.2182, 0, 0.1395], ["O", "8j", 0.0597, 0.2438, 0.6523]], "relaxed_in": "r²SCAN", "starting_structure": "a calculated one from the Open Quantum Materials Database"}, "values": {"filled_shells": {"Cu 3d": {"electrons_per_atom": 9.7, "centre_eV": -0.33, "lower_mark_eV": -1.4, "upper_mark_eV": -0.1}, "P 3p": {"electrons_per_atom": 0.9, "centre_eV": -8.83, "lower_mark_eV": -11.5, "upper_mark_eV": -4.9}, "O 2p": {"electrons_per_atom": 4.7, "centre_eV": -5.76, "lower_mark_eV": -9.6, "upper_mark_eV": -3.6}}, "shares_within_0.3_eV_of_the_valence_band_top_percent": {"Cu 3d": 85, "O 2p": 7, "P 3p": 1, "the rest": 7}, "shares_within_0.3_eV_of_the_conduction_band_bottom_percent": {"O 2p": 8, "P 3p": 5, "Cu 3d": 5, "the rest": 81}, "shares_of_the_highest_filled_state_percent": {"Cu 3d": 77, "O 2p": 6, "the rest": 17}, "shares_of_the_lowest_empty_state_percent": {"O 2p": 7, "Cu 3d": 6, "P 3p": 4, "the rest": 82}}, "ground_state": {"method": "r²SCAN", "program": "our DFT code", "energy_above_hull_meV_per_atom": 77, "magnetic_order": "none"}, "notes_on_the_results": {"notes": ["What a shell has below the lowest energy that is counted, as in the 2s bands of N, O and F, is left out, so its count can be short. That limit may run through a band here, so the marks and centres of P 3p may depend on it.", "The rest of the states lies in shells that aren't named, such as most elements' outer s, or in no orbital, as between the atoms. At the conduction-band bottom it is so large that the named shells are a poor description. Most metals' empty p shells aren't projected on, so their neighbours' counts and shares take in part of that weight.", "The remaining notes are on the crystal's structure and ground state.", "The crystal's relaxation moved far from the starting structure."]}, "run_times": {"this_property": ["Our DFT code, r²SCAN single point with density of states (12 atoms, 144 k-points, 1,372-point k-mesh for the density of states): 17 s on 16 vCPUs (AMD EPYC)."]}}